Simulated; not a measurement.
{"formula": "Pd6Cu5Zn", "space_group": "Cmmm", "property": "Bader charges", "method": {"name": "r²SCAN, with Bader's analysis of the density", "program": "our DFT code", "known_error": "In our tests on over 100 crystals, our DFT code's and VASP's mean charges of an element differed by 0.01 e in the median, and by about 0.3 e at most, in perchlorates, where our DFT code's match a calculation with all the electrons."}, "notes": ["A Bader charge is not an oxidation state: in a salt it's usually smaller, and in an alloy it also counts how the atoms share the space.", "Our own script averages the atoms' charges, and gives any maximum of the density on a bond between two like atoms of a non-metal or metalloid to those atoms.", "Electrons between the atoms, as in an electride, count as an atom's unless the density has a maximum there."], "structure": {"cell": {"a": 4.223, "b": 12.67, "c": 5.972}, "sites": [["Pd", "4k", 0, 0, 0.2508], ["Pd", "8n", 0, 0.3335, 0.2495], ["Cu", "2b", 0.5, 0, 0], ["Cu", "4i", 0, 0.1663, 0], ["Cu", "4j", 0, 0.1685, 0.5], ["Zn", "2c", 0.5, 0, 0.5]], "relaxed_in": "r²SCAN", "starting_structure": "a calculated one from the Open Quantum Materials Database"}, "values": {"mean_charges_e": {"Pd": -0.29, "Cu": 0.24, "Zn": 0.53}, "mean_basin_volumes_Å3": {"Pd": 15.7, "Cu": 10.9, "Zn": 10.7}}, "ground_state": {"method": "r²SCAN", "program": "our DFT code", "energy_above_hull_meV_per_atom": 0, "magnetic_order": "none"}, "run_times": {"this_property": ["Our DFT code, r²SCAN single point with Bader charges (12 atoms, 540 k-points): 52 s on 4 vCPUs (AMD EPYC)."]}}